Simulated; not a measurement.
{"formula": "Ca3MgPd4", "space_group": "P4/mmm", "property": "optical response and colour of a metal", "method": {"name": "r²SCAN", "program": "dft", "known_error": "In our tests on 21 metals, its reflectance near 633 nm missed the measured one by 4 percentage points in the median, but by 19 to 28 in copper, TiN and AuAl₂, and in an earlier test by 38 in VN."}, "notes": ["The spectrum is that of independent particles, without local fields or spin–orbit coupling. The free electrons' damping isn't calculated, but taken as 0.1 eV. The transitions between bands are smeared by 0.1 eV, and their lifetimes, which would smooth peaks and dips, are left out.", "A reflectance is a flat surface's at normal incidence, and the colour is that of its mirror reflection in daylight. They and ε are means over polarisations. The film is free-standing and has that mean ε, and the sunlight is AM1.5G. The sphere is far smaller than the wavelength, and a value for a range is a mean over photon energy.", "The lowest plasmon is taken as the first energy at which ε₁ rises through zero with an ε₂ under 2, or under 5 if that zero is sharp. The strongest peak of energy loss can lie far higher. Over 8 eV ε₁ often grazes zero, so the plasmon can be many eV wide, and another zero could have counted. Its energy hasn't been tested against measurement."], "values": {"unscreened_plasma_energy_of_free_electrons_eV": 5.1, "least_unscreened_plasma_energy_over_polarisations_eV": 4.8, "polarisation_of_plasmon_and_onset": "none, as they are those of the mean ε", "lowest_plasmon_eV": 9.38, "interband_onset_eV": null, "reflectance_percent": {"450 nm": 50, "550 nm": 63, "633 nm": 73, "650 nm": 73}, "permittivity_at_633_nm": {"ε1": -11, "ε2": 8.5}, "interband_ε2": {"0.5 eV": 44, "0.75 eV": 52, "1 eV": 39, "1.25 eV": 16, "1.5 eV": 9.6, "2 eV": 7.3, "3 eV": 5.2, "5 eV": 3.8}, "plasmonic_quality_−ε1/ε2_at_633_nm": 1.3, "colour_CIELAB": {"L*": 84, "a*": 4, "b*": 13, "C*": 13}, "sunlight_absorbed_by_an_opaque_piece_percent": 29, "daylight_through_a_10_nm_film_percent": 48, "width_of_hyperbolic_range_eV": 0.0, "absorption_of_a_small_sphere_in_water_um2_per_um3": {"400 to 700 nm": 37, "700 to 1350 nm": 4.4}, "mean_interband_ε2_from_800_to_2500_nm": 32}, "structure": {"cell": {"a": 3.404, "c": 13.823}, "sites": [["Ca", "1a", 0, 0, 0], ["Ca", "2g", 0, 0, 0.2609], ["Mg", "1b", 0, 0, 0.5], ["Pd", "2h", 0.5, 0.5, 0.1307], ["Pd", "2h", 0.5, 0.5, 0.3968]], "relaxed_in": "r²SCAN", "starting_structure": "a calculated one from the Alexandria database"}, "ground_state": {"method": "r²SCAN", "program": "dft", "energy_above_hull_meV_per_atom": 40, "magnetic_order": "none"}, "notes_on_the_results": {"notes": ["The free electrons' plasma energy is 5.10 eV (5.2 across c and 4.8 along c). The mean ε₁ first rises through zero at 4.56 eV, but with an ε₂ of 3.8 that is too damped to count as a plasmon. With such a loss a zero counts only if its width is under a fifth of its energy, and this one's width is more than that energy. The lowest zero that is sharp, or has little loss, is the plasmon at 9.38 eV.", "Up to 8 eV, the mean ε₂ of the transitions between bands has a local peak of 5.3 at 6.2 eV. It is already over 1 at 0.3 eV, the lowest energy that is looked at, so no onset is given. A clear window, in which it stays under 1 just above the plasmon, is looked for only where the plasmon lies under 5 eV.", "At 633 nm, depending on the polarisation, it reflects 76% across c and 69% along c, a contrast of 7 points.", "Between 0.5 and 5 eV, a small sphere of it in water absorbs with its most prominent peak at 3.20 eV, where its cross-section for each volume is 72 μm² per μm³ and ε is −2.3 + 4.4i. The sphere's plasmon needs ε₁ near −3.5 and a small ε₂.", "From 6.15 eV to 6.50 eV, ε₁ is negative for one polarisation and positive for another, and that is the widest of several such stretches. But to count as hyperbolic it has to be larger in size than ε₂ in both, and no such range is 0.05 eV wide. Within that stretch it comes nearest at 6.23 eV, where ε is −0.66 + 5.1i across c and 0.73 + 5.6i along c."]}, "run_times": {"this_property": ["r²SCAN single point with independent-particle optics (8 atoms, 392 k-points, 140 bands, k·p interpolation between the k-points): 48 s on 4 vCPUs (AMD EPYC)."]}}